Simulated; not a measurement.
{"material": "amorphous Ti₀.₉Sn₀.₁O₂ on GaN", "family": "amorphous insulators on GaN and silicon carbide", "design": {"channel": "GaN", "host": "Ti", "guest": "Sn", "share": 0.1, "nitrogen": 0}, "what": "one periodic stack of amorphous Ti₀.₉Sn₀.₁O₂ and GaN(0001), with two interfaces", "formula": "Ga120Sn4Ti33H18N120O83", "method": "Quenched from the melt with the learned potential PET-MAD, and partly relaxed in r²SCAN with the channel's inner planes held. The barriers use this stack's line-up, HSE06 edges for the channel, and dielectric-dependent PBE0 edges for the vibrating glass. The channel is two mirrored halves, whose backs are capped with hydrogen and face each other across a gap.", "check_against_measurements": {"summary": "Barriers for holes were compared with 18 photoemission values from three groups, mostly of simple oxides on GaN. A change of insulator within one group's values was 0.63 eV off, against 1.03 eV for predicting no change, but among the metal oxides alone it was hardly better than predicting no change. Barriers for electrons failed the same check (1.6 eV off, no better than no change), and oxynitrides, the interface's own dipole and the other properties are unchecked.", "properties": {"barrier for holes": {"bar": "missed, with an error in a change of 0.63 eV, where 0.5 was allowed and predicting no change gives 1.03", "least_change_taken_as_resolved": "0.65 eV"}}, "failed": {"barrier for electrons": "an error in a change of 1.63 eV, against a bar of 0.50 and 1.60 for predicting no change"}}, "known_limit": "Against 12 measured cases on GaN and SiC, ten of this method's conduction edges were within about 0.8 eV, as often high as low. MgO's was about 3 eV too low, and that of an oxide of Al and Ti 1.5 eV too high. So a change in the barrier for electrons between insulators was no better than predicting none.", "caveats": ["By our own rule, a cell is partly crystallised if its cations' strongest Bragg peak is over half a perfect crystal's. Glassy ones have 0.15 to 0.4 of it, and some lie between.", "The hybrid's gaps of these glasses can miss those of real films by about 2 eV either way. Silica's is 9.9 eV against a measured 8.9 (Afanas'ev and Stesmans, 2000), and MgO's barriers on GaN are 2.3 eV for holes and 0.1 for electrons, against a measured 1.2 and 2.8 (Supardan and colleagues, 2019)."], "against_photoemission": "This very pair wasn't compared. In the check's TiO₂ on GaN, the insulator's conduction edge over the channel's valence edge is 0.53 eV above one group's measured value, and the barrier for holes is 0.34 eV above one group's measured value. This design may miss by another amount.", "quench_ps": 13.8, "partly_crystallised": false, "strongest_bragg_peak_of_the_cations": 0.337, "barriers_ev": {"electrons": 0.537, "holes": 1.0}, "r2scan_gap_at_one_k_point_ev": 2.171, "largest_force_left_ev_angstrom": 0.204, "structure_from_learned_potential": {"lattice_angstrom": [[9.567, 5.524, 0.0], [-9.567, 5.524, 0.0], [0.0, 0.0, 45.482]], "sites_fractional": [["Ga", 0.9999, 0.5, 0.6165], ["Ga", 0.1636, 0.8331, 0.6175], ["Ga", 0.0025, 0.0022, 0.6173], ["Ga", 0.161, 0.3306, 0.6142], ["Ga", 0.3339, 0.6625, 0.6196], ["Ga", 0.3307, 0.17, 0.6168], ["Ga", 0.4988, 0.4982, 0.6153], ["Ga", 0.669, 0.8361, 0.6205], ["Ga", 0.5001, 0.0062, 0.6171], ["Ga", 0.6674, 0.3353, 0.6164], ["Ga", 0.8323, 0.6667, 0.6166], ["Ga", 0.831, 0.1701, 0.6165], ["N", 0.1706, 0.6684, 0.6038], ["N", 0.3293, 0.0007, 0.6035], ["N", 0.1637, 0.1656, 0.6008], ["N", 0.3315, 0.4988, 0.6026], ["N", 0.4997, 0.8343, 0.6055], ["N", 0.5002, 0.3329, 0.6021], ["N", 0.6661, 0.6702, 0.603], ["N", 0.8335, 0.0015, 0.6043], ["N", 0.6655, 0.169, 0.6013], ["N", 0.8348, 0.5018, 0.6024], ["N", 0.9978, 0.833, 0.6027], ["N", 0.9966, 0.3348, 0.601], ["Ga", 0.1677, 0.6669, 0.5606], ["Ga", 0.3326, 0.0001, 0.5604], ["Ga", 0.1661, 0.166, 0.5592], ["Ga", 0.333, 0.5003, 0.5598], ["Ga", 0.5002, 0.8332, 0.5614], ["Ga", 0.5, 0.3329, 0.5597], ["Ga", 0.6671, 0.6681, 0.5603], ["Ga", 0.8334, 1.0, 0.5609], ["Ga", 0.6667, 0.1672, 0.5595], ["Ga", 0.8337, 0.5001, 0.5599], ["Ga", 0.9999, 0.8334, 0.5601], ["Ga", 0.999, 0.3334, 0.5592], ["N", 0.0, 0.5, 0.5457], ["N", 0.1667, 0.8333, 0.5457], ["N", 0.0, 0.0, 0.5457], ["N", 0.1667, 0.3333, 0.5457], ["N", 0.3333, 0.6667, 0.5457], ["N", 0.3333, 0.1667, 0.5457], ["N", 0.5, 0.5, 0.5457], ["N", 0.6667, 0.8333, 0.5457], ["N", 0.5, 0.0, 0.5457], ["N", 0.6667, 0.3333, 0.5457], ["N", 0.8333, 0.6667, 0.5457], ["N", 0.8333, 0.1667, 0.5457], ["Ga", 0.0, 0.5, 0.5027], ["Ga", 0.1667, 0.8333, 0.5027], ["Ga", 0.0, 0.0, 0.5027], ["Ga", 0.1667, 0.3333, 0.5027], ["Ga", 0.3333, 0.6667, 0.5027], ["Ga", 0.3333, 0.1667, 0.5027], ["Ga", 0.5, 0.5, 0.5027], ["Ga", 0.6667, 0.8333, 0.5027], ["Ga", 0.5, 0.0, 0.5027], ["Ga", 0.6667, 0.3333, 0.5027], ["Ga", 0.8333, 0.6667, 0.5027], ["Ga", 0.8333, 0.1667, 0.5027], ["N", 0.1667, 0.6667, 0.4886], ["N", 0.3333, 1.0, 0.4886], ["N", 0.1667, 0.1667, 0.4886], ["N", 0.3333, 0.5, 0.4886], ["N", 0.5, 0.8333, 0.4886], ["N", 0.5, 0.3333, 0.4886], ["N", 0.6667, 0.6667, 0.4886], ["N", 0.8333, 1.0, 0.4886], ["N", 0.6667, 0.1667, 0.4886], ["N", 0.8333, 0.5, 0.4886], ["N", 0.0, 0.8333, 0.4886], ["N", 1.0, 0.3333, 0.4886], ["Ga", 0.1667, 0.6667, 0.4456], ["Ga", 0.3333, 1.0, 0.4456], ["Ga", 0.1667, 0.1667, 0.4456], ["Ga", 0.3333, 0.5, 0.4456], ["Ga", 0.5, 0.8333, 0.4456], ["Ga", 0.5, 0.3333, 0.4456], ["Ga", 0.6667, 0.6667, 0.4456], ["Ga", 0.8333, 1.0, 0.4456], ["Ga", 0.6667, 0.1667, 0.4456], ["Ga", 0.8333, 0.5, 0.4456], ["Ga", 0.0, 0.8333, 0.4456], ["Ga", 1.0, 0.3333, 0.4456], ["N", 0.0, 0.5, 0.4315], ["N", 0.1667, 0.8333, 0.4315], ["N", 0.0, 0.0, 0.4315], ["N", 0.1667, 0.3333, 0.4315], ["N", 0.3333, 0.6667, 0.4315], ["N", 0.3333, 0.1667, 0.4315], ["N", 0.5, 0.5, 0.4315], ["N", 0.6667, 0.8333, 0.4315], ["N", 0.5, 0.0, 0.4315], ["N", 0.6667, 0.3333, 0.4315], ["N", 0.8333, 0.6667, 0.4315], ["N", 0.8333, 0.1667, 0.4315], ["Ga", 0.0, 0.5, 0.3885], ["Ga", 0.1667, 0.8333, 0.3885], ["Ga", 0.0, 0.0, 0.3885], ["Ga", 0.1667, 0.3333, 0.3885], ["Ga", 0.3333, 0.6667, 0.3885], ["Ga", 0.3333, 0.1667, 0.3885], ["Ga", 0.5, 0.5, 0.3885], ["Ga", 0.6667, 0.8333, 0.3885], ["Ga", 0.5, 0.0, 0.3885], ["Ga", 0.6667, 0.3333, 0.3885], ["Ga", 0.8333, 0.6667, 0.3885], ["Ga", 0.8333, 0.1667, 0.3885], ["N", 0.1667, 0.6667, 0.3744], ["N", 0.3333, 1.0, 0.3744], ["N", 0.1667, 0.1667, 0.3744], ["N", 0.3333, 0.5, 0.3744], ["N", 0.5, 0.8333, 0.3744], ["N", 0.5, 0.3333, 0.3744], ["N", 0.6667, 0.6667, 0.3744], ["N", 0.8333, 1.0, 0.3744], ["N", 0.6667, 0.1667, 0.3744], ["N", 0.8333, 0.5, 0.3744], ["N", 0.0, 0.8333, 0.3744], ["N", 1.0, 0.3333, 0.3744], ["H", 0.3333, 1.0, 0.352], ["H", 0.1667, 0.1667, 0.352], ["H", 0.3333, 0.5, 0.352], ["H", 0.5, 0.8333, 0.352], ["H", 0.6667, 0.6667, 0.352], ["H", 0.6667, 0.1667, 0.352], ["H", 0.8333, 0.5, 0.352], ["H", 0.0, 0.8333, 0.352], ["H", 1.0, 0.3333, 0.352], ["Ga", 0.9982, 0.5027, 0.9999], ["Ga", 0.1675, 0.8355, 0.0024], ["Ga", 0.0065, 0.0088, 0.9979], ["Ga", 0.1647, 0.3381, 0.9988], ["Ga", 0.3327, 0.669, 0.9997], ["Ga", 0.3343, 0.1687, 0.9998], ["Ga", 0.5045, 0.5045, 0.0007], ["Ga", 0.6667, 0.8364, 0.0011], ["Ga", 0.4972, 0.9984, 0.0017], ["Ga", 0.664, 0.3348, 0.9998], ["Ga", 0.8351, 0.6718, 0.9995], ["Ga", 0.8309, 0.1727, 0.0005], ["N", 0.1654, 0.6667, 0.0151], ["N", 0.3322, 0.003, 0.0154], ["N", 0.1702, 0.1741, 0.0138], ["N", 0.3348, 0.5022, 0.0132], ["N", 0.498, 0.832, 0.0153], ["N", 0.4992, 0.3347, 0.0145], ["N", 0.6705, 0.6722, 0.015], ["N", 0.8375, 0.0065, 0.013], ["N", 0.6632, 0.1674, 0.0146], ["N", 0.831, 0.5024, 0.014], ["N", 0.0002, 0.8403, 0.0139], ["N", 0.9989, 0.3371, 0.0149], ["Ga", 0.1665, 0.6661, 0.0572], ["Ga", 0.3333, 0.0008, 0.0575], ["Ga", 0.1672, 0.1678, 0.0564], ["Ga", 0.3333, 0.5001, 0.0563], ["Ga", 0.4994, 0.8326, 0.0574], ["Ga", 0.4999, 0.3332, 0.0569], ["Ga", 0.6676, 0.6674, 0.0572], ["Ga", 0.8347, 0.0012, 0.0563], ["Ga", 0.6665, 0.167, 0.0571], ["Ga", 0.8332, 0.5003, 0.0566], ["Ga", 0.9995, 0.8346, 0.0567], ["Ga", 0.0003, 0.3341, 0.057], ["N", 0.0, 0.5, 0.0712], ["N", 0.1667, 0.8333, 0.0712], ["N", 0.0, 0.0, 0.0712], ["N", 0.1667, 0.3333, 0.0712], ["N", 0.3333, 0.6667, 0.0712], ["N", 0.3333, 0.1667, 0.0712], ["N", 0.5, 0.5, 0.0712], ["N", 0.6667, 0.8333, 0.0712], ["N", 0.5, 0.0, 0.0712], ["N", 0.6667, 0.3333, 0.0712], ["N", 0.8333, 0.6667, 0.0712], ["N", 0.8333, 0.1667, 0.0712], ["Ga", 0.0, 0.5, 0.1142], ["Ga", 0.1667, 0.8333, 0.1142], ["Ga", 0.0, 0.0, 0.1142], ["Ga", 0.1667, 0.3333, 0.1142], ["Ga", 0.3333, 0.6667, 0.1142], ["Ga", 0.3333, 0.1667, 0.1142], ["Ga", 0.5, 0.5, 0.1142], ["Ga", 0.6667, 0.8333, 0.1142], ["Ga", 0.5, 0.0, 0.1142], ["Ga", 0.6667, 0.3333, 0.1142], ["Ga", 0.8333, 0.6667, 0.1142], ["Ga", 0.8333, 0.1667, 0.1142], ["N", 0.1667, 0.6667, 0.1283], ["N", 0.3333, 1.0, 0.1283], ["N", 0.1667, 0.1667, 0.1283], ["N", 0.3333, 0.5, 0.1283], ["N", 0.5, 0.8333, 0.1283], ["N", 0.5, 0.3333, 0.1283], ["N", 0.6667, 0.6667, 0.1283], ["N", 0.8333, 1.0, 0.1283], ["N", 0.6667, 0.1667, 0.1283], ["N", 0.8333, 0.5, 0.1283], ["N", 0.0, 0.8333, 0.1283], ["N", 1.0, 0.3333, 0.1283], ["Ga", 0.1667, 0.6667, 0.1713], ["Ga", 0.3333, 1.0, 0.1713], ["Ga", 0.1667, 0.1667, 0.1713], ["Ga", 0.3333, 0.5, 0.1713], ["Ga", 0.5, 0.8333, 0.1713], ["Ga", 0.5, 0.3333, 0.1713], ["Ga", 0.6667, 0.6667, 0.1713], ["Ga", 0.8333, 1.0, 0.1713], ["Ga", 0.6667, 0.1667, 0.1713], ["Ga", 0.8333, 0.5, 0.1713], ["Ga", 0.0, 0.8333, 0.1713], ["Ga", 1.0, 0.3333, 0.1713], ["N", 0.0, 0.5, 0.1854], ["N", 0.1667, 0.8333, 0.1854], ["N", 0.0, 0.0, 0.1854], ["N", 0.1667, 0.3333, 0.1854], ["N", 0.3333, 0.6667, 0.1854], ["N", 0.3333, 0.1667, 0.1854], ["N", 0.5, 0.5, 0.1854], ["N", 0.6667, 0.8333, 0.1854], ["N", 0.5, 0.0, 0.1854], ["N", 0.6667, 0.3333, 0.1854], ["N", 0.8333, 0.6667, 0.1854], ["N", 0.8333, 0.1667, 0.1854], ["Ga", 0.0, 0.5, 0.2284], ["Ga", 0.1667, 0.8333, 0.2284], ["Ga", 0.0, 0.0, 0.2284], ["Ga", 0.1667, 0.3333, 0.2284], ["Ga", 0.3333, 0.6667, 0.2284], ["Ga", 0.3333, 0.1667, 0.2284], ["Ga", 0.5, 0.5, 0.2284], ["Ga", 0.6667, 0.8333, 0.2284], ["Ga", 0.5, 0.0, 0.2284], ["Ga", 0.6667, 0.3333, 0.2284], ["Ga", 0.8333, 0.6667, 0.2284], ["Ga", 0.8333, 0.1667, 0.2284], ["N", 0.1667, 0.6667, 0.2425], ["N", 0.3333, 1.0, 0.2425], ["N", 0.1667, 0.1667, 0.2425], ["N", 0.3333, 0.5, 0.2425], ["N", 0.5, 0.8333, 0.2425], ["N", 0.5, 0.3333, 0.2425], ["N", 0.6667, 0.6667, 0.2425], ["N", 0.8333, 1.0, 0.2425], ["N", 0.6667, 0.1667, 0.2425], ["N", 0.8333, 0.5, 0.2425], ["N", 0.0, 0.8333, 0.2425], ["N", 1.0, 0.3333, 0.2425], ["H", 0.3333, 1.0, 0.2649], ["H", 0.1667, 0.1667, 0.2649], ["H", 0.3333, 0.5, 0.2649], ["H", 0.5, 0.8333, 0.2649], ["H", 0.6667, 0.6667, 0.2649], ["H", 0.6667, 0.1667, 0.2649], ["H", 0.8333, 0.5, 0.2649], ["H", 0.0, 0.8333, 0.2649], ["H", 1.0, 0.3333, 0.2649], ["O", 0.034, 0.0003, 0.6572], ["O", 0.4951, 0.1953, 0.863], ["O", 0.817, 0.0109, 0.9162], ["O", 0.516, 0.2368, 0.703], ["O", 0.8474, 0.1262, 0.8062], ["O", 0.0156, 0.609, 0.8562], ["O", 0.4045, 0.8164, 0.828], ["O", 0.6563, 0.8415, 0.9619], ["O", 0.3809, 0.0125, 0.7427], ["Ti", 0.1858, 0.3509, 0.8769], ["Ti", 0.7117, 0.6965, 0.8474], ["O", 0.5145, 0.0674, 0.6547], ["O", 0.4835, 0.381, 0.8003], ["O", 0.9873, 0.5067, 0.9594], ["O", 0.6675, 0.6929, 0.9139], ["Sn", 0.9768, 0.1764, 0.9352], ["O", 0.1374, 0.8068, 0.6576], ["Ti", 0.8326, 0.8258, 0.7858], ["Ti", 0.4896, 0.6935, 0.7599], ["O", 0.3119, 0.3831, 0.6964], ["O", 0.9494, 0.3969, 0.8096], ["O", 0.3151, 0.5331, 0.7465], ["Sn", 0.4375, 0.977, 0.798], ["Ti", 0.4292, 0.5574, 0.6854], ["Ti", 0.366, 0.4017, 0.7734], ["O", 0.1354, 0.3531, 0.9593], ["O", 0.6799, 0.8459, 0.6609], ["O", 0.9424, 0.2647, 0.7571], ["O", 0.6031, 0.0462, 0.7075], ["Ti", 0.1576, 0.5225, 0.9357], ["O", 0.6629, 0.209, 0.9113], ["Ti", 0.8507, 0.5594, 0.8732], ["O", 0.0702, 0.8901, 0.9158], ["O", 0.108, 0.2946, 0.6529], ["Ti", 0.4875, 0.2008, 0.9293], ["O", 0.6488, 0.183, 0.8185], ["O", 0.6148, 0.6167, 0.7003], ["O", 0.9695, 0.348, 0.9165], ["Ti", 0.3602, 0.1435, 0.725], ["O", 0.0476, 0.7227, 0.7097], ["O", 0.7296, 0.0472, 0.8614], ["O", 0.6754, 0.1203, 0.7627], ["Ti", 0.712, 0.8245, 0.6987], ["O", 0.885, 0.8335, 0.7027], ["O", 0.8238, 0.3742, 0.8641], ["Ti", 0.778, 0.2631, 0.7899], ["O", 0.2112, 0.512, 0.8488], ["O", 0.0484, 0.0602, 0.9583], ["O", 0.0492, 0.5567, 0.7566], ["Ti", 0.6573, 0.8528, 0.9235], ["O", 0.857, 0.7294, 0.8707], ["Sn", 0.6654, 0.1811, 0.8646], ["O", 0.1604, 0.8257, 0.9625], ["O", 0.3018, 0.6583, 0.9596], ["Ti", 0.9716, 0.3118, 0.6802], ["O", 0.3452, 0.165, 0.9593], ["Ti", 0.6491, 0.4947, 0.7834], ["Ti", 0.788, 0.1385, 0.731], ["Ti", 0.6942, 0.52, 0.6796], ["O", 0.8138, 0.1992, 0.6554], ["O", 0.3366, 0.3569, 0.8605], ["O", 0.655, 0.4959, 0.8584], ["O", 0.5474, 0.5366, 0.7569], ["Ti", 0.3905, 0.6532, 0.8341], ["O", 0.1184, 0.1822, 0.9058], ["Ti", 0.0196, 0.1667, 0.7877], ["O", 0.1604, 0.6848, 0.9182], ["O", 0.8338, 0.2031, 0.9606], ["O", 0.6612, 0.3264, 0.9592], ["O", 0.2412, 0.479, 0.9063], ["Ti", 0.0105, 0.4432, 0.8454], ["O", 0.5083, 0.5084, 0.6554], ["Ti", 0.8838, 0.0715, 0.8408], ["O", 0.7354, 0.6423, 0.8097], ["O", 0.8218, 0.8831, 0.8283], ["O", 0.5169, 0.7544, 0.7175], ["O", 0.351, 0.0083, 0.9182], ["O", 0.7798, 0.9774, 0.7228], ["O", 0.8164, 0.2818, 0.7048], ["O", 0.5533, 0.5203, 0.9623], ["Ti", 0.6325, 0.1908, 0.6804], ["O", 0.6723, 0.3618, 0.6569], ["Sn", 0.1567, 0.6553, 0.6817], ["O", 0.3371, 0.2511, 0.7519], ["Ti", 0.357, 0.8545, 0.9344], ["O", 0.1749, 0.3427, 0.7797], ["O", 0.3236, 0.6284, 0.6609], ["Ti", 0.4523, 0.8995, 0.7254], ["O", 0.4184, 0.5993, 0.798], ["Ti", 0.68, 0.5634, 0.9347], ["O", 0.8527, 0.6791, 0.9589], ["O", 0.9731, 0.9951, 0.7731], ["Ti", 0.0467, 0.8848, 0.6859], ["Ti", 0.1935, 0.074, 0.9262], ["O", 0.8688, 0.7003, 0.7625], ["O", 0.0154, 0.4945, 0.6568], ["Ti", 0.4867, 0.3461, 0.8738], ["Ti", 0.1781, 0.2084, 0.6788], ["O", 0.1053, 0.4776, 0.7067], ["O", 0.0028, 0.2713, 0.8613], ["O", 0.546, 0.6858, 0.8555], ["O", 0.8236, 0.6534, 0.657], ["O", 0.0651, 0.139, 0.8237], ["O", 0.0156, 0.2048, 0.702], ["O", 0.4885, 0.8454, 0.9132], ["O", 0.8567, 0.5419, 0.9146], ["O", 0.3043, 0.2098, 0.6542], ["O", 0.7454, 0.4043, 0.7742], ["O", 0.6786, 0.8079, 0.7714], ["Ti", 0.9251, 0.6083, 0.7384], ["Ti", 0.8192, 0.3444, 0.9341], ["O", 0.4401, 0.8289, 0.7651], ["O", 0.1856, 0.054, 0.704], ["O", 0.5765, 0.3956, 0.9119], ["O", 0.3173, 0.8119, 0.7012], ["Ti", 0.1148, 0.4442, 0.7472], ["Ti", 0.0282, 0.7284, 0.9345], ["O", 0.3513, 0.2142, 0.9062], ["O", 0.7838, 0.5107, 0.7121], ["O", 0.4689, 0.97, 0.9628]]}, "structure_after_r2scan": {"lattice_angstrom": [[9.567, 5.524, 0.0], [-9.567, 5.524, 0.0], [0.0, 0.0, 45.482]], "sites_fractional": [["Ga", 0.0011, 0.4989, 0.6162], ["Ga", 0.1652, 0.8311, 0.6163], ["Ga", 0.0037, 0.9995, 0.6177], ["Ga", 0.1597, 0.3261, 0.6157], ["Ga", 0.3362, 0.6623, 0.6183], ["Ga", 0.3338, 0.1681, 0.6149], ["Ga", 0.5, 0.4975, 0.6145], ["Ga", 0.6707, 0.8337, 0.6195], ["Ga", 0.5023, 0.0035, 0.6163], ["Ga", 0.6677, 0.3335, 0.6164], ["Ga", 0.8328, 0.6646, 0.616], ["Ga", 0.832, 0.1689, 0.6166], ["N", 0.1713, 0.6663, 0.6033], ["N", 0.332, 0.9988, 0.6031], ["N", 0.165, 0.1641, 0.6014], ["N", 0.3299, 0.4948, 0.6031], ["N", 0.5023, 0.8329, 0.6049], ["N", 0.5022, 0.3325, 0.6017], ["N", 0.6674, 0.6684, 0.6026], ["N", 0.8357, 0.001, 0.6045], ["N", 0.6672, 0.1686, 0.6015], ["N", 0.8352, 0.4992, 0.6025], ["N", 0.999, 0.8317, 0.6026], ["N", 0.9988, 0.3331, 0.6016], ["Ga", 0.1676, 0.6665, 0.5602], ["Ga", 0.3332, 0.9998, 0.5599], ["Ga", 0.1659, 0.1661, 0.5593], ["Ga", 0.3322, 0.4993, 0.5599], ["Ga", 0.5007, 0.8331, 0.5608], ["Ga", 0.5007, 0.3331, 0.5592], ["Ga", 0.6674, 0.6679, 0.5598], ["Ga", 0.8338, 0.0001, 0.5608], ["Ga", 0.6671, 0.1674, 0.5594], ["Ga", 0.8336, 0.4997, 0.5597], ["Ga", 0.9998, 0.8335, 0.5599], ["Ga", 0.9996, 0.3332, 0.5594], ["N", 0.0, 0.5, 0.5457], ["N", 0.1667, 0.8333, 0.5457], ["N", 0.0, 0.0, 0.5457], ["N", 0.1667, 0.3333, 0.5457], ["N", 0.3333, 0.6667, 0.5457], ["N", 0.3333, 0.1667, 0.5457], ["N", 0.5, 0.5, 0.5457], ["N", 0.6667, 0.8333, 0.5457], ["N", 0.5, 0.0, 0.5457], ["N", 0.6667, 0.3333, 0.5457], ["N", 0.8333, 0.6667, 0.5457], ["N", 0.8333, 0.1667, 0.5457], ["Ga", 0.0, 0.5, 0.5027], ["Ga", 0.1667, 0.8333, 0.5027], ["Ga", 0.0, 0.0, 0.5027], ["Ga", 0.1667, 0.3333, 0.5027], ["Ga", 0.3333, 0.6667, 0.5027], ["Ga", 0.3333, 0.1667, 0.5027], ["Ga", 0.5, 0.5, 0.5027], ["Ga", 0.6667, 0.8333, 0.5027], ["Ga", 0.5, 0.0, 0.5027], ["Ga", 0.6667, 0.3333, 0.5027], ["Ga", 0.8333, 0.6667, 0.5027], ["Ga", 0.8333, 0.1667, 0.5027], ["N", 0.1667, 0.6667, 0.4886], ["N", 0.3333, 1.0, 0.4886], ["N", 0.1667, 0.1667, 0.4886], ["N", 0.3333, 0.5, 0.4886], ["N", 0.5, 0.8333, 0.4886], ["N", 0.5, 0.3333, 0.4886], ["N", 0.6667, 0.6667, 0.4886], ["N", 0.8333, 1.0, 0.4886], ["N", 0.6667, 0.1667, 0.4886], ["N", 0.8333, 0.5, 0.4886], ["N", 0.0, 0.8333, 0.4886], ["N", 1.0, 0.3333, 0.4886], ["Ga", 0.1667, 0.6667, 0.4456], ["Ga", 0.3333, 1.0, 0.4456], ["Ga", 0.1667, 0.1667, 0.4456], ["Ga", 0.3333, 0.5, 0.4456], ["Ga", 0.5, 0.8333, 0.4456], ["Ga", 0.5, 0.3333, 0.4456], ["Ga", 0.6667, 0.6667, 0.4456], ["Ga", 0.8333, 1.0, 0.4456], ["Ga", 0.6667, 0.1667, 0.4456], ["Ga", 0.8333, 0.5, 0.4456], ["Ga", 0.0, 0.8333, 0.4456], ["Ga", 1.0, 0.3333, 0.4456], ["N", 0.0, 0.5, 0.4315], ["N", 0.1667, 0.8333, 0.4315], ["N", 0.0, 0.0, 0.4315], ["N", 0.1667, 0.3333, 0.4315], ["N", 0.3333, 0.6667, 0.4315], ["N", 0.3333, 0.1667, 0.4315], ["N", 0.5, 0.5, 0.4315], ["N", 0.6667, 0.8333, 0.4315], ["N", 0.5, 0.0, 0.4315], ["N", 0.6667, 0.3333, 0.4315], ["N", 0.8333, 0.6667, 0.4315], ["N", 0.8333, 0.1667, 0.4315], ["Ga", 0.0, 0.5, 0.3885], ["Ga", 0.1667, 0.8333, 0.3885], ["Ga", 0.0, 0.0, 0.3885], ["Ga", 0.1667, 0.3333, 0.3885], ["Ga", 0.3333, 0.6667, 0.3885], ["Ga", 0.3333, 0.1667, 0.3885], ["Ga", 0.5, 0.5, 0.3885], ["Ga", 0.6667, 0.8333, 0.3885], ["Ga", 0.5, 0.0, 0.3885], ["Ga", 0.6667, 0.3333, 0.3885], ["Ga", 0.8333, 0.6667, 0.3885], ["Ga", 0.8333, 0.1667, 0.3885], ["N", 0.1667, 0.6667, 0.3744], ["N", 0.3333, 1.0, 0.3744], ["N", 0.1667, 0.1667, 0.3744], ["N", 0.3333, 0.5, 0.3744], ["N", 0.5, 0.8333, 0.3744], ["N", 0.5, 0.3333, 0.3744], ["N", 0.6667, 0.6667, 0.3744], ["N", 0.8333, 1.0, 0.3744], ["N", 0.6667, 0.1667, 0.3744], ["N", 0.8333, 0.5, 0.3744], ["N", 0.0, 0.8333, 0.3744], ["N", 1.0, 0.3333, 0.3744], ["H", 0.3333, 1.0, 0.352], ["H", 0.1667, 0.1667, 0.352], ["H", 0.3333, 0.5, 0.352], ["H", 0.5, 0.8333, 0.352], ["H", 0.6667, 0.6667, 0.352], ["H", 0.6667, 0.1667, 0.352], ["H", 0.8333, 0.5, 0.352], ["H", 0.0, 0.8333, 0.352], ["H", 1.0, 0.3333, 0.352], ["Ga", 0.9967, 0.4987, 0.0001], ["Ga", 0.1661, 0.8325, 0.0023], ["Ga", 0.0053, 0.0039, 0.9988], ["Ga", 0.1636, 0.3343, 0.9993], ["Ga", 0.3314, 0.6653, 0.0001], ["Ga", 0.3336, 0.1654, 0.0002], ["Ga", 0.5035, 0.5012, 0.0008], ["Ga", 0.6659, 0.8334, 0.0013], ["Ga", 0.4966, 0.9964, 0.001], ["Ga", 0.6631, 0.3306, 0.9999], ["Ga", 0.8333, 0.6674, 0.9995], ["Ga", 0.83, 0.169, 0.0011], ["N", 0.1641, 0.6639, 0.0147], ["N", 0.3316, 0.9995, 0.0151], ["N", 0.1695, 0.1707, 0.0137], ["N", 0.334, 0.4991, 0.0131], ["N", 0.4973, 0.8303, 0.0147], ["N", 0.4988, 0.3316, 0.0143], ["N", 0.6695, 0.6686, 0.0148], ["N", 0.8365, 0.0029, 0.0131], ["N", 0.6623, 0.1643, 0.0146], ["N", 0.8299, 0.4986, 0.0138], ["N", 0.9987, 0.8353, 0.0138], ["N", 0.9983, 0.3342, 0.0149], ["Ga", 0.1662, 0.6658, 0.0573], ["Ga", 0.3334, 0.0003, 0.0575], ["Ga", 0.1673, 0.1675, 0.0567], ["Ga", 0.3332, 0.4997, 0.0566], ["Ga", 0.4993, 0.8327, 0.0573], ["Ga", 0.4999, 0.3328, 0.057], ["Ga", 0.6675, 0.667, 0.0572], ["Ga", 0.8344, 0.0007, 0.0566], ["Ga", 0.666, 0.1665, 0.0572], ["Ga", 0.8329, 0.4998, 0.0567], ["Ga", 0.9992, 0.8337, 0.0569], ["Ga", 0.0001, 0.3338, 0.0572], ["N", 0.0, 0.5, 0.0712], ["N", 0.1667, 0.8333, 0.0712], ["N", 0.0, 0.0, 0.0712], ["N", 0.1667, 0.3333, 0.0712], ["N", 0.3333, 0.6667, 0.0712], ["N", 0.3333, 0.1667, 0.0712], ["N", 0.5, 0.5, 0.0712], ["N", 0.6667, 0.8333, 0.0712], ["N", 0.5, 0.0, 0.0712], ["N", 0.6667, 0.3333, 0.0712], ["N", 0.8333, 0.6667, 0.0712], ["N", 0.8333, 0.1667, 0.0712], ["Ga", 0.0, 0.5, 0.1142], ["Ga", 0.1667, 0.8333, 0.1142], ["Ga", 0.0, 0.0, 0.1142], ["Ga", 0.1667, 0.3333, 0.1142], ["Ga", 0.3333, 0.6667, 0.1142], ["Ga", 0.3333, 0.1667, 0.1142], ["Ga", 0.5, 0.5, 0.1142], ["Ga", 0.6667, 0.8333, 0.1142], ["Ga", 0.5, 0.0, 0.1142], ["Ga", 0.6667, 0.3333, 0.1142], ["Ga", 0.8333, 0.6667, 0.1142], ["Ga", 0.8333, 0.1667, 0.1142], ["N", 0.1667, 0.6667, 0.1283], ["N", 0.3333, 1.0, 0.1283], ["N", 0.1667, 0.1667, 0.1283], ["N", 0.3333, 0.5, 0.1283], ["N", 0.5, 0.8333, 0.1283], ["N", 0.5, 0.3333, 0.1283], ["N", 0.6667, 0.6667, 0.1283], ["N", 0.8333, 1.0, 0.1283], ["N", 0.6667, 0.1667, 0.1283], ["N", 0.8333, 0.5, 0.1283], ["N", 0.0, 0.8333, 0.1283], ["N", 1.0, 0.3333, 0.1283], ["Ga", 0.1667, 0.6667, 0.1713], ["Ga", 0.3333, 1.0, 0.1713], ["Ga", 0.1667, 0.1667, 0.1713], ["Ga", 0.3333, 0.5, 0.1713], ["Ga", 0.5, 0.8333, 0.1713], ["Ga", 0.5, 0.3333, 0.1713], ["Ga", 0.6667, 0.6667, 0.1713], ["Ga", 0.8333, 1.0, 0.1713], ["Ga", 0.6667, 0.1667, 0.1713], ["Ga", 0.8333, 0.5, 0.1713], ["Ga", 0.0, 0.8333, 0.1713], ["Ga", 1.0, 0.3333, 0.1713], ["N", 0.0, 0.5, 0.1854], ["N", 0.1667, 0.8333, 0.1854], ["N", 0.0, 0.0, 0.1854], ["N", 0.1667, 0.3333, 0.1854], ["N", 0.3333, 0.6667, 0.1854], ["N", 0.3333, 0.1667, 0.1854], ["N", 0.5, 0.5, 0.1854], ["N", 0.6667, 0.8333, 0.1854], ["N", 0.5, 0.0, 0.1854], ["N", 0.6667, 0.3333, 0.1854], ["N", 0.8333, 0.6667, 0.1854], ["N", 0.8333, 0.1667, 0.1854], ["Ga", 0.0, 0.5, 0.2284], ["Ga", 0.1667, 0.8333, 0.2284], ["Ga", 0.0, 0.0, 0.2284], ["Ga", 0.1667, 0.3333, 0.2284], ["Ga", 0.3333, 0.6667, 0.2284], ["Ga", 0.3333, 0.1667, 0.2284], ["Ga", 0.5, 0.5, 0.2284], ["Ga", 0.6667, 0.8333, 0.2284], ["Ga", 0.5, 0.0, 0.2284], ["Ga", 0.6667, 0.3333, 0.2284], ["Ga", 0.8333, 0.6667, 0.2284], ["Ga", 0.8333, 0.1667, 0.2284], ["N", 0.1667, 0.6667, 0.2425], ["N", 0.3333, 1.0, 0.2425], ["N", 0.1667, 0.1667, 0.2425], ["N", 0.3333, 0.5, 0.2425], ["N", 0.5, 0.8333, 0.2425], ["N", 0.5, 0.3333, 0.2425], ["N", 0.6667, 0.6667, 0.2425], ["N", 0.8333, 1.0, 0.2425], ["N", 0.6667, 0.1667, 0.2425], ["N", 0.8333, 0.5, 0.2425], ["N", 0.0, 0.8333, 0.2425], ["N", 1.0, 0.3333, 0.2425], ["H", 0.3333, 1.0, 0.2649], ["H", 0.1667, 0.1667, 0.2649], ["H", 0.3333, 0.5, 0.2649], ["H", 0.5, 0.8333, 0.2649], ["H", 0.6667, 0.6667, 0.2649], ["H", 0.6667, 0.1667, 0.2649], ["H", 0.8333, 0.5, 0.2649], ["H", 0.0, 0.8333, 0.2649], ["H", 1.0, 0.3333, 0.2649], ["O", 0.0408, 0.9964, 0.6578], ["O", 0.4903, 0.1785, 0.8606], ["O", 0.8139, 0.9949, 0.9155], ["O", 0.5052, 0.2022, 0.7047], ["O", 0.8441, 0.1087, 0.8071], ["O", 0.019, 0.6038, 0.8599], ["O", 0.4416, 0.8546, 0.8201], ["O", 0.6538, 0.8275, 0.9617], ["O", 0.4067, 0.0034, 0.7533], ["Ti", 0.1824, 0.3193, 0.8823], ["Ti", 0.6942, 0.6611, 0.8455], ["O", 0.5251, 0.0567, 0.6547], ["O", 0.4662, 0.3479, 0.7997], ["O", 0.9867, 0.4974, 0.959], ["O", 0.6647, 0.677, 0.9128], ["Sn", 0.97, 0.1573, 0.9367], ["O", 0.1456, 0.8062, 0.6567], ["Ti", 0.8384, 0.8017, 0.7826], ["Ti", 0.4973, 0.6631, 0.7568], ["O", 0.3178, 0.3717, 0.6946], ["O", 0.9575, 0.3972, 0.8091], ["O", 0.3225, 0.5048, 0.7439], ["Sn", 0.5203, 0.9923, 0.7883], ["Ti", 0.4309, 0.5507, 0.6845], ["Ti", 0.3605, 0.3716, 0.7707], ["O", 0.1332, 0.3427, 0.9593], ["O", 0.6877, 0.8356, 0.6602], ["O", 0.9367, 0.2496, 0.7611], ["O", 0.6184, 0.0421, 0.7073], ["Ti", 0.1558, 0.5106, 0.9364], ["O", 0.6605, 0.1979, 0.9102], ["Ti", 0.8459, 0.5423, 0.8732], ["O", 0.0588, 0.8685, 0.9148], ["O", 0.1064, 0.2768, 0.6553], ["Ti", 0.4854, 0.1852, 0.9303], ["O", 0.6408, 0.1625, 0.8142], ["O", 0.6134, 0.6059, 0.7006], ["O", 0.964, 0.3294, 0.9165], ["Ti", 0.3594, 0.1043, 0.7273], ["O", 0.0505, 0.709, 0.7078], ["O", 0.7291, 0.0393, 0.8613], ["O", 0.688, 0.1053, 0.7622], ["Ti", 0.7186, 0.8136, 0.6977], ["O", 0.8864, 0.8165, 0.7025], ["O", 0.819, 0.3648, 0.8597], ["Ti", 0.8052, 0.2682, 0.789], ["O", 0.2285, 0.56, 0.8392], ["O", 0.0439, 0.0425, 0.9585], ["O", 0.0447, 0.5184, 0.7509], ["Ti", 0.6547, 0.8368, 0.9236], ["O", 0.8473, 0.7104, 0.8667], ["Sn", 0.6634, 0.1723, 0.8637], ["O", 0.1591, 0.8253, 0.962], ["O", 0.3019, 0.654, 0.9596], ["Ti", 0.9839, 0.3249, 0.6797], ["O", 0.3441, 0.1524, 0.9594], ["Ti", 0.6373, 0.4587, 0.7844], ["Ti", 0.8112, 0.1388, 0.7291], ["Ti", 0.6972, 0.516, 0.679], ["O", 0.8232, 0.2027, 0.6558], ["O", 0.3317, 0.3446, 0.8609], ["O", 0.64, 0.4751, 0.8579], ["O", 0.5476, 0.5028, 0.7561], ["Ti", 0.4069, 0.6774, 0.8288], ["O", 0.1087, 0.1599, 0.9066], ["Ti", 0.0188, 0.1474, 0.7906], ["O", 0.1576, 0.6722, 0.9188], ["O", 0.8297, 0.1892, 0.9606], ["O", 0.66, 0.3143, 0.9589], ["O", 0.2377, 0.4698, 0.9058], ["Ti", 0.0348, 0.4558, 0.8448], ["O", 0.5121, 0.5063, 0.6545], ["Ti", 0.8632, 0.0276, 0.8399], ["O", 0.7311, 0.6154, 0.8071], ["O", 0.7993, 0.8529, 0.8236], ["O", 0.5104, 0.7405, 0.7126], ["O", 0.3402, 0.9899, 0.9181], ["O", 0.7961, 0.9774, 0.7188], ["O", 0.8255, 0.2843, 0.7046], ["O", 0.5475, 0.5082, 0.962], ["Ti", 0.6388, 0.1834, 0.6798], ["O", 0.6663, 0.3514, 0.6576], ["Sn", 0.1754, 0.664, 0.6807], ["O", 0.3335, 0.2232, 0.7491], ["Ti", 0.3573, 0.8415, 0.9351], ["O", 0.1732, 0.3162, 0.7775], ["O", 0.3339, 0.6369, 0.6598], ["Ti", 0.4737, 0.8866, 0.7229], ["O", 0.4368, 0.6034, 0.7949], ["Ti", 0.6741, 0.5479, 0.9349], ["O", 0.8476, 0.6624, 0.9585], ["O", 0.9741, 0.9822, 0.7734], ["Ti", 0.0489, 0.872, 0.6853], ["Ti", 0.1923, 0.0452, 0.9275], ["O", 0.9014, 0.6932, 0.7626], ["O", 0.0217, 0.4949, 0.6568], ["Ti", 0.4732, 0.3214, 0.8748], ["Ti", 0.1975, 0.1959, 0.6782], ["O", 0.1387, 0.4887, 0.7023], ["O", 0.0353, 0.2997, 0.8605], ["O", 0.5418, 0.683, 0.8527], ["O", 0.8274, 0.6477, 0.6565], ["O", 0.0505, 0.108, 0.8271], ["O", 0.0261, 0.2417, 0.7124], ["O", 0.4865, 0.8321, 0.9132], ["O", 0.8489, 0.5229, 0.9141], ["O", 0.3192, 0.2006, 0.654], ["O", 0.7479, 0.3861, 0.7727], ["O", 0.6935, 0.7743, 0.7617], ["Ti", 0.9315, 0.5889, 0.7367], ["Ti", 0.8171, 0.3317, 0.9341], ["O", 0.4778, 0.8218, 0.7619], ["O", 0.1896, 0.0374, 0.704], ["O", 0.5671, 0.3767, 0.9122], ["O", 0.3234, 0.8349, 0.7021], ["Ti", 0.1148, 0.4063, 0.7413], ["Ti", 0.0241, 0.7132, 0.9352], ["O", 0.3425, 0.1921, 0.9058], ["O", 0.782, 0.5005, 0.7116], ["O", 0.4732, 0.9744, 0.9614]]}, "definitions": "The barrier for holes is the channel's valence edge less the insulator's, and that for electrons is the insulator's conduction edge less the channel's. By our own rule, the glass's valence edge passes over one filled level for every 20 anions, which in oxides usually puts it 0.2 to 0.7 eV under the highest, and with nitrogen can put it further. Its conduction edge passes over up to as many empty levels that are spread over fewer than ten atoms.", "run_times": ["r²SCAN and HSE06 on the channel's crystal (4 atoms): 11 s on 16 vCPUs (Intel Xeon).", "melt, quench and vibrations of the glass with PET-MAD, 6 runs (105 atoms): 926 to 996 s each on 4 vCPUs (Intel Xeon).", "r²SCAN relaxation of the glass in the DFT code, 6 runs (105 atoms): 192 to 433 s each on 16 vCPUs (AMD EPYC).", "levels of the glass in the DFT code, once with HSE06 and twice with dielectric-dependent PBE0, 6 runs (105 atoms): 382 to 717 s each on 16 vCPUs (AMD EPYC, Intel Xeon).", "melt and quench of the insulator on the channel with PET-MAD, 10 runs (288 atoms): 1,511 to 2,549 s each on 16 vCPUs (AMD EPYC).", "r²SCAN relaxation of the stack in the DFT code, 10 runs (378 atoms): 548 to 1,184 s each on 16 vCPUs (Intel Xeon)."]}